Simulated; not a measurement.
{"property": "binding of a point defect to a dislocation", "host": "Si", "host_structure": "diamond-cubic", "dislocation": "perfect 60° dislocation", "burgers_vector": "1/2⟨110⟩, 3.85 Å long", "line": "⟨110⟩", "glide_plane": "{111}", "form": "glide set, with a 5/7 ring and its core atoms paired along the line (rings as seen along the line)", "defect": "Se in place of Si", "series": ["Substitutes for Si, and its vacancy, at the perfect 60° dislocation (glide set) in Si, by defect", "Se in place of Si at the dislocations of Si, by dislocation", "Substitutional Se at the perfect 60° dislocation (glide set) in diamond-cubic elements, by host"], "definition": "The defect's energy in the perfect crystal less that at its best place found at the core, each over the same cell without it, so that a positive value means attraction. The defect is defined by the atoms added and removed, and may take any shape. The main value has the Fermi level at the middle of each method's own gap, and on each side the charge that HSE06 makes stable there, among those found. The cores' own bands keep their filling.", "cell": "A periodic cell of 576 atoms, 15.4 Å long along the line, has two straight dislocations of opposite sign. Each lies 18 Å from the nearest other, and the cell was strained to cancel its mean stress, except along the line. They were begun undissociated, and the cell is too small for widely split partials. One dislocation takes the defect.", "method": "Plane-wave PAW DFT in our DFT code, at 0 K, with no vibrations or spin–orbit coupling. Every run has a cutoff of 330 eV (the middle of its fade, and below the program's default for many elements) and Gaussian smearing of 0.01 eV. r²SCAN relaxed the structures, at its own lattice. The values in HSE06 and a dielectric-dependent r²SCAN hybrid (8.5% exact exchange, which is 1/ε∞ in r²SCAN) are single points on those. Each supercell's energy follows our DFT code's search for lower electronic states, magnetic ones included. The reference is a perfect supercell of 576 atoms with the same length along the line. Forces are under 0.02 eV/Å, at the k-point (¼, ¼, ¼). Charged cells have Kumagai and Oba's correction, with r²SCAN's static permittivity (a mean of 11.7), and the two cells are aligned by the potential at the atoms farthest from the cores. A charge counts only where our own test finds its carriers bound to the defect, and not spread through the cell or along a core. A carrier that only a hybrid's own relaxation would trap is missed.", "search": "At the core the learned potential PET-MAD made 79 relaxations, from unlike sites and from random leaps. At each charge of the main search another learned potential relaxed 59 starts. DFT relaxed 13 structures: the lowest of those and some sites picked for their strain or bonding, and at other charges its own lowest, and some for their likeness to the crystal's best. The perfect crystal was searched likewise, with 6 in DFT.", "known_errors": "This kind of calculation missed its small check against measurements. In Si, r²SCAN binds neutral O 44% and neutral B 90% more strongly than measured, and neutral Au 53% more weakly, though measurements average over sites. A weaker check of sites, mostly against images of nitride alloys, passed with 9 of 10: in eight cases in GaN, AlN and diamond (four from one experiment) r²SCAN puts the solute on the observed side of the core, as its size alone would, and in GaN it picks the dislocation that gathers more Al, but not the one that gathers more Mg. Binding energies in other hosts, and the charge levels, are unchecked. In 15 repeats, a cell with 1.8 times the atoms changed r²SCAN's binding by 0.025 eV (3%) on average, and by up to 0.08 eV (20%) for a charged dopant in GaAs. In 5, a longer line changed it by 0.016 eV (1%) on average. In 29 random cases, two searches from different seeds, one twice as wide and neither with exchanges of atoms, gave main values within 0.05 eV in 25. For a vacancy and an interstitial in SiC they differed by 0.6 and 0.7 eV (19 and 66%). In 6 cases the energy at some charge differed by over 0.1 eV, so the other charges and the levels are less sure. On 67 bindings in 14 semiconductors, r²SCAN in VASP differed by 0.024 eV (2%) on average, and at most by 0.18 eV (43%), for Cu in InP. That leaves out five in which VASP ended in another spin state, and those in which it gave no value. In 58 tests of r²SCAN, PBEsol and RPBE on small cells, these settings gave forces within 0.5% of those at 600 eV with the default cores.", "doubts": ["Some of these results are doubtful; see the notes after them."], "charge": {"at_the_core": 0, "in_the_perfect_crystal": 1}, "binding_energy_eV": {"r²SCAN": 1.32, "HSE06": 1.29, "dielectric-dependent r²SCAN hybrid": 1.36}, "agreement": "All find attraction. They span 0.07 eV, or 5% of their mean size.", "by_charge": {"+2": {"r²SCAN at the core": "leaves holes in a band", "r²SCAN in the perfect crystal": "4 Si at 2.52 Å, 0.0 μB"}, "+1": {"r²SCAN at the core": "not calculated", "r²SCAN in the perfect crystal": "4 Si at 2.54 Å, 1.0 μB"}, "0": {"r²SCAN at the core": "3 Si at 2.32–2.64 Å, 0.0 μB", "r²SCAN in the perfect crystal": "4 Si at 2.55–2.56 Å, 0.0 μB", "binding_eV": {"r²SCAN": 1.51, "HSE06": 1.63}}, "−2": {"r²SCAN at the core": "leaves electrons in a band", "r²SCAN in the perfect crystal": "leaves electrons in a band"}}, "charge_levels": {"about": "Transitions between the charges that count, in eV above the perfect crystal's valence edge, so with no shallow, hydrogen-like ones. HSE06 has only the charges that r²SCAN makes stable in or near its gap, at the core or in the crystal. The core's are given only within the window in which the clean core stays neutral, as judged by the clean array's bands and by opening a bond to trap two carriers.", "r²SCAN": {"crystal's_gap": 0.77, "in_the_perfect_crystal": {"+2/+1": 0.23, "+1/0": 0.58}, "window": [0.21, 0.34], "at_the_core": "none found", "binding_eV_with_the_Fermi_level_at_the_window's_ends": [1.12, 1.27]}, "HSE06": {"crystal's_gap": 1.15, "in_the_perfect_crystal": {"+2/+1": 0.56, "+1/0": 0.92}, "window": [0.23, 0.73], "at_the_core": "none found", "binding_eV_with_the_Fermi_level_at_the_window's_ends": [0.62, 1.44]}}, "by_place": {"about": "r²SCAN's binding at each unlike place that it relaxed, with the charge 0 there and in the perfect crystal. It leaves out 2 where the defect didn't hold that charge or the other dislocation changed, which may be lower.", "columns": ["x from the core's middle (Å)", "y", "the clean site's volume (% over the crystal's)", "nearest atoms", "binding (eV)"], "rows": [[-0.7, 0.5, 2.6, "3 Si at 2.32–2.64 Å", 1.51], [-0.2, -0.3, 2.6, "3 Si at 2.30–2.64 Å", 1.35], [-0.5, 0.4, 1.1, "3 Si at 2.35–2.46 Å", 1.3], [-0.7, -3.8, 15.1, "4 Si at 2.45–3.00 Å", 0.78], [-9.8, 8.7, 0.2, "4 Si at 2.52–2.55 Å", 0.31, "between the dislocations"]]}, "structures_in_r²SCAN": {"about": "Of the main states. Atoms are given in Å from the guest, with z along the line, and at the core y normal to {111}. The crystal's nearest neighbours are 2.36 Å apart. A Löwdin charge depends on its basis, and suits only a comparison of the two places.", "clean_core": {"period_ang": 7.7, "in_7.70_ang_of_line": {"rings_of_3_4_5_or_7_atoms": {"5": 5, "7": 6}, "atoms_without_their_four_usual_neighbours": {}}, "shortest_and_longest_bonds_ang": {"Si–Si": [2.28, 2.54]}, "least_and_greatest_bond_angle_deg": [91, 138]}, "at_the_core": {"ang_from_the_core's_middle": 0.8, "side": "level with its middle", "clean_site's_Voronoi_volume_percent_over_the_crystal's": 2.6, "clean_site's_neighbours": {"Si": 4}, "electron's_potential_energy_at_the_clean_site_over_the_far_atoms'_eV": 0.08, "nearest_atoms": "3 Si at 2.32–2.64 Å", "ang_off_its_site": 1.45, "host_atoms_that_moved_over_0.3_bonds": 0, "Lowdin_charge_e": -0.07, "moment_added_to_the_cell_muB": 0.0, "atoms": ["Se 0.00 0.00 0.00", "Si -1.92 -1.14 0.62", "Si -0.33 2.30 0.12", "Si 2.05 -0.20 1.64", "Si 2.97 -1.10 -0.51", "Si -3.02 -0.38 -1.38", "Si 2.20 -0.18 -2.60", "Si 1.85 2.92 -0.19", "Si -1.16 -3.43 0.89", "Si -1.41 2.99 -1.77", "Si 0.39 -0.13 3.77", "Si 0.10 0.06 -3.79", "Si 2.73 2.05 1.74", "Si -1.35 2.92 2.12", "Si -1.79 -1.14 -3.23", "Si -2.95 -0.36 2.56", "Si 2.79 2.06 -2.19"]}, "in_the_perfect_crystal": {"nearest_atoms": "4 Si at 2.54 Å", "ang_off_its_site": 0.0, "host_atoms_that_moved_over_0.3_bonds": 0, "Lowdin_charge_e": 0.04, "moment_added_to_the_cell_muB": 1.0, "guest's_Hirshfeld_moment_muB": 0.05, "charge_correction_eV": 0.07, "atoms": ["Se 0.00 0.00 0.00", "Si 0.00 2.54 0.00", "Si 1.20 -0.85 -2.07", "Si -2.39 -0.85 0.00", "Si 1.20 -0.85 2.07", "Si -0.02 0.01 -3.87", "Si -0.02 0.01 3.88", "Si -1.13 3.15 -1.95", "Si -2.22 -3.18 0.00", "Si -1.13 3.15 1.95", "Si 1.11 -3.18 -1.92", "Si -3.35 0.01 -1.95", "Si 2.26 3.15 0.00", "Si 1.11 -3.18 1.92", "Si -3.35 0.01 1.95", "Si 3.37 0.01 -1.92", "Si 3.37 0.01 1.92"]}}, "notes_on_the_results": {"doubts": ["In r²SCAN the clean cell would itself take up charge at that Fermi level, so the neutral line isn't the true reference there."]}, "run_times": ["r²SCAN relaxation of the host alone in the dipole's cell, with a search for lower electronic states, in our DFT code (576 atoms): 521 s on 32 vCPUs (Intel Xeon).", "a search of a defect's sites and shapes, with the learned potential PET-MAD, 2 runs (576 atoms): 188 to 306 s each on 16 vCPUs (AMD EPYC, Intel Xeon).", "r²SCAN relaxation of the defect in the dipole's cell, with a search for lower electronic states, in our DFT code, 13 runs (576 atoms): 29 to 126 s each on one H100.", "relaxations with a learned potential, and not DFT, 7 runs (576 atoms): 3 to 14 s each on one shared H100.", "HSE06 single point of the defect in the dipole's cell, with a search for lower electronic states, in our DFT code, 2 runs (576 atoms): 51 to 52 s each on one H100.", "HSE06 single point of the host alone in the dipole's cell, with a search for lower electronic states, in our DFT code (576 atoms): 46 s on one H200.", "r²SCAN relaxation of carriers that the clean core traps, in the dipole's cell, with a search for lower electronic states, in our DFT code, 2 runs (576 atoms): 480 to 506 s each on 32 vCPUs (AMD EPYC).", "dielectric-dependent r²SCAN hybrid single point of the defect in the dipole's cell, with a search for lower electronic states, in our DFT code (576 atoms): 68 s on one H100.", "dielectric-dependent r²SCAN hybrid single point of the host alone in the dipole's cell, with a search for lower electronic states, in our DFT code (576 atoms): 60 s on one H200.", "r²SCAN relaxation of the host alone in the perfect supercell, with a search for lower electronic states, in our DFT code (576 atoms): 321 s on 32 vCPUs (AMD EPYC).", "r²SCAN relaxation of the defect in the perfect supercell, with a search for lower electronic states, in our DFT code, 6 runs (576 atoms): 30 to 69 s each on one H100.", "HSE06 single point of the defect in the perfect supercell, with a search for lower electronic states, in our DFT code, 3 runs (576 atoms): 51 to 53 s each on one H100.", "HSE06 single point of the host alone in the perfect supercell, with a search for lower electronic states, in our DFT code (576 atoms): 47 s on one H100.", "dielectric-dependent r²SCAN hybrid single point of the defect in the perfect supercell, with a search for lower electronic states, in our DFT code (576 atoms): 69 s on one H100.", "dielectric-dependent r²SCAN hybrid single point of the host alone in the perfect supercell, with a search for lower electronic states, in our DFT code (576 atoms): 56 s on one H200."]}